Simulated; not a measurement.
{"formula": "CsKUF6", "space_group": "P312", "property": "magnetic ground state among collinear orders", "method": {"name": "r²SCAN+U (U = 1 eV on uranium)", "program": "dft", "known_error": "On oxides and halides of Ce and uranium we have tested it on only two measured magnets, which are too few to give its error."}, "notes": ["The moments are spins alone, and a site's is that within a sphere whose radius is about 0.4 of its atom's shortest bond.", "The values with spin–orbit coupling rest on a further run, with no atom moved and the spins started along c. All the others leave it out. A small change in an actinide's spin doesn't show that the coupling matters little.", "The moments on uranium are the spins alone, without the orbital moment, which opposes the spin and is usually as large or larger. The real moments on uranium, and their order, may be quite different, or they may vanish.", "In our tests on UO₂, CeO₂ and CeF₃, the gap in r²SCAN+U was about 1 to 3 eV too narrow (against the measured gaps in Chen and Kaltsoyannis, J. Phys. Chem. C 126, 11426, 2022; Lukens et al., Chemical Science, 2023; and Itoh et al., Journal of Luminescence, 2009).", "With spin–orbit coupling a gap in r²SCAN+U is usually too narrow, so it needn't be nearer the real one than the gap without."], "caution": "Some of these results are doubtful; see the notes after them.", "values": {"magnetic_order": "ferromagnetic", "kind_of_order_is_decided_in_this_method": false, "net_moment_μB_per_formula_unit": 2.0, "magnetisation_T": 0.1, "site_moments_μB": {"U": 1.66}, "with_spin_orbit": {"sizes_of_spin_moments_μB": {"U": 1.57}, "net_spin_moment_μB_per_formula_unit": 1.9}, "without_it_on_the_same_k_points": {"sizes_of_spin_moments_μB": {"U": 1.66}, "net_spin_moment_μB_per_formula_unit": 2.0}}, "structure": {"cell": {"a": 6.638, "c": 5.872}, "sites": [["Cs", "1a", 0, 0, 0], ["K", "1d", "1/3", "2/3", 0.5], ["U", "1f", "2/3", "1/3", 0.5], ["F", "6l", 0.4007, 0.0511, 0.7067]], "relaxed_in": "r²SCAN+U (U = 1 eV on uranium)", "starting_structure": "a calculated one from the Alexandria database"}, "ground_state": {"method": "r²SCAN+U", "program": "dft", "energy_above_hull_meV_per_atom": 91}, "notes_on_the_results": {"notes": ["The lowest orders that were compared lie within 1 meV per magnetic atom of each other, so in this method the crystal would order only below about 10 K, if at all, unless other pairs of spins couple more strongly.", "The magnetic order is undecided, since the lowest states are too close to rank with confidence. One of them has opposed spins and no net moment, and the values are for another.", "This is the lowest state found from five collinear starts. With the full k-points, and relaxed only where that promised a gain, the best other state, in which the share of U–U pairs that are opposed is all at 5.87 Å and none at 6.64 Å, lies within 0.1 meV per U of it.", "The electrons with a U may settle in several states, and this is the lowest that a search found in this cell."]}}